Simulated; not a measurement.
{"formula": "RbCoBr3", "space_group": "P6_3/mmc", "property": "altermagnetism and spin splitting", "method": {"name": "r²SCAN+U+rVV10 (U = 2.3 eV on Co)", "program": "dft", "known_error": "Its classing of a given order agreed with a second analysis for all 137 antiferromagnets in our tests, so it is as sure as the calculated order and structure."}, "notes": ["These values belong to the calculated collinear order, which may well not be the real one, and another order would have others.", "The remaining notes are on the crystal's structure and ground state.", "In our tests on five chlorides and bromides, the gap in r²SCAN with a U was up to 1.5 eV too narrow.", "r²SCAN+U+rVV10 can choose the wrong magnetic order, or give one to a crystal that really has none."], "values": {"is_altermagnet": false, "largest_spin_moment_within_a_sphere_μB": 2.65, "best_other_order_less_best_altermagnet_meV_per_magnetic_atom": -1.3}, "measured": ["Measured: ordered moment 3.4 μB (for Co, 4.4 K)."], "structure": {"cell": {"a": 7.347, "c": 6.195}, "sites": [["Rb", "2c", "1/3", "2/3", 0.25], ["Co", "2a", 0, 0, 0], ["Br", "6h", 0.836, 0.672, 0.25]], "relaxed_in": "r²SCAN+U+rVV10 (U = 2.3 eV on Co)", "starting_structure": "a calculated one from the Materials Project"}, "ground_state": {"method": "r²SCAN+U+rVV10", "program": "dft", "energy_above_hull_meV_per_atom": 4, "magnetic_order": "antiferromagnetic"}, "notes_on_the_results": {"notes": ["In the calculated order, spins are opposed in all of the Co–Co pairs at 3.10 Å. The real crystal's pattern can be another.", "It isn't an altermagnet, since a translation takes one spin's atoms to the other's, which makes the two spins' bands the same at every k-point. Of the orders that were searched, the best altermagnet lies 1.3 meV per Co higher. That compares the best order of each sort on the structure and k-points of the search's rougher runs, and so leaves out what each gains by relaxing. The two oppose about the same shares of the near pairs of spins, so a list of orders by those shares may show them as one."]}}